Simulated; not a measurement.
{"formula": "Sr2Au6Zn3", "space_group": "R-3c", "property": "Mössbauer parameters", "of": {"nucleus": "197Au"}, "method": {"name": "r²SCAN", "program": "dft", "known_error": "Those of linear gold(I) were 11 to 38% too small, and those of square-planar gold(III) up to 1.9 mm/s off, most of all where the measured one is near zero."}, "notes": ["Spin–orbit coupling is left out, which can move the gradients at and beside Au. In our tests it moved some heavy elements' by next to nothing, and Bi's in Bi₂Se₃ by over half.", "The line was fitted to shifts from −1.47 to +2.45 mm/s, so one outside that range may be further off."], "structure": {"cell": {"a": 8.449, "c": 21.863}, "sites": [["Sr", "12c", 0, 0, 0.092], ["Au", "36f", 0.0149, 0.3714, 0.3492], ["Zn", "18e", 0.188, 0, 0.25]], "relaxed_in": "r²SCAN", "starting_structure": "a calculated one from the Materials Project"}, "values": {"sites": {"Au": {"isomer_shift_mm_per_s": null, "quadrupole_splitting_mm_per_s": 2.22, "Vzz_1e21_V_per_m2": 19.3, "asymmetry": 0.72, "Vzz_axis": "at 88° to its shortest bond (to Zn)"}}}, "ground_state": {"method": "r²SCAN", "program": "dft", "energy_above_hull_meV_per_atom": 0, "magnetic_order": "none"}, "notes_on_the_results": {"notes": ["The parameters are for atoms at rest. Velocities are for the γ ray of 77.3 keV. The splitting has the sign of eQVzz, for the ground level's tabulated quadrupole moment Q of +547 mb (Stone, IAEA, INDC(NDS)-0833, 2021).", "At Au the isomer shift comes out as +3.67 mm/s.", "By Löwdin's projections in the DFT code, Au's d orbitals hold 9.75 electrons, and dxy + dx²−y² − (dxz + dyz)/2 − dz² is −0.01, with z along the axis of Vzz. These counts move charge from anions to cations, so they compare only between sites with like neighbours, and to about 0.03 electron. A positive imbalance makes Vzz more positive, but uneven p orbitals, which aren't counted, often outweigh it.", "The isomer shift is against a source in Pt, from the density at the nucleus by a straight line that is fitted to the measured shifts of 12 sites. It misses those by nearly a fifth of their range, so the shift isn't given as a value."]}, "run_times": {"this_property": ["r²SCAN single point with electric field gradients (22 atoms, 432 k-points): 5.5 min on 4 vCPUs (Intel Xeon).", "r²SCAN single point with electric field gradients on a coarser k-mesh as a check (22 atoms, 6×6×6 k-mesh): 2.6 min on 4 vCPUs (Intel Xeon).", "r²SCAN single point (22 atoms, 6×6×6 k-mesh): 28 s on 16 vCPUs (AMD EPYC).", "Together these used 40 vCPU-minutes."]}}